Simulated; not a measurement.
{"formula": "Na4Ho3YSe8", "space_group": "R-3m", "property": "relaxed structure and formation energy", "method": {"name": "r²SCAN+rVV10", "program": "our DFT code"}, "notes": ["A learned potential took the relaxation's first steps, and DFT finished it. No distortion of lower symmetry was looked for, except any that an order of spins or orbitals brings, so the crystal may be unstable against one.", "The hull is built from a list of measured and predicted phases of these elements, in the same method. Most of those were relaxed by a learned potential and then loosely by DFT, which in a few left the potential's cell as it was.", "A label such as Na1 counts that element's sites, in the structure's order.", "The formation energy is relative to bcc Na, hcp Ho (taken without spin, though weak 5d moments would lower that metal by about 20 meV per atom in r²SCAN with 4f frozen), hcp Y (ferromagnetic in r²SCAN+rVV10, unlike the real metal; the moments lower that metal by about 40 meV per Y atom) and trigonal Se.", "Our list of phases has no other structure of this formula, so none was compared.", "Ho is calculated as trivalent, with its 4f electrons held in the core, so their moment and levels are left out. Its PAW file is pslibrary's, regenerated with an added f projector that was set by agreement with VASP.", "Holding 4f in the core leaves false steps in formation energy from one lanthanide to the next. The energy above the hull mostly cancels these steps. A frozen 4f shell overstates the lanthanides' contraction. In our r²SCAN tests against measured cells, insulators' volumes were typically 2% too large with Pr or Nd and 1 to 2% too small with Dy to Tm, against 0.5% too large with Y, La or Lu.", "The gap in r²SCAN+rVV10 is usually too narrow, but the 4f levels that are left out, above all Pr's and Tb's, can really lie inside a wide gap, and make the real one narrower still."], "caution": "Some of these results are doubtful; see the notes after them.", "values": {"formation_energy_eV_per_atom": -1.994, "energy_above_hull_meV_per_atom": 0, "band_gap_eV": 2.19, "density_g_per_cm3": 5.46, "volume_Å3_per_atom": 24.87, "magnetic_order_without_4f_moments": "none", "dimensions_of_bonding": 3, "is_polar": false, "nearest_neighbours_Å": {"Ho–Se": 2.85, "Y–Se": 2.86, "Na–Se": 2.98}, "neighbours": {"Na1": "6 Se at 2.98 Å [NaSe₆ octahedron, angles 86 to 94°]", "Na2": "6 Se at 3.00 Å [NaSe₆ octahedron, angles 86 to 94°]", "Ho": "6 Se at 2.85 Å [HoSe₆ octahedron]", "Y": "6 Se at 2.86 Å [YSe₆ octahedron]", "Se1": "3 Ho at 2.85 Å and 3 Na at 3.00 Å", "Se2": "2 Ho at 2.85 Å, 1 Y at 2.86 Å and 3 Na (1 at 2.98 and 2 at 3.00 Å)"}, "lowest_mixture_of_other_formulas": [{"formula": "NaHoSe2", "space_group": "R-3m", "share_of_atoms": 0.75, "formation_energy_eV_per_atom": -1.994, "structure_is_from": "the Materials Project"}, {"formula": "NaYSe2", "space_group": "R-3m", "share_of_atoms": 0.25, "formation_energy_eV_per_atom": -1.995, "structure_is_from": "the Materials Project"}], "energy_above_that_mixture_meV_per_atom": 0}, "structure": {"cell": {"a": 8.181, "c": 20.592}, "sites": [["Na", "3a", 0, 0, 0], ["Na", "9e", 0.5, 0, 0], ["Ho", "9d", 0.5, 0, 0.5], ["Y", "3b", 0, 0, 0.5], ["Se", "6c", 0, 0, 0.2438], ["Se", "18h", 0.1659, 0.8341, 0.0892]], "relaxed_in": "r²SCAN+rVV10", "before_relaxation": {"source": "a calculated one from the Alexandria database", "space_group": "R-3m", "cell": {"a": 8.267, "c": 21.022}, "sites": [["Na", "3a", 0, 0, 0], ["Na", "9e", 0.5, 0, 0], ["Ho", "9d", 0.5, 0, 0.5], ["Y", "3b", 0, 0, 0.5], ["Se", "6c", 0, 0, 0.2428], ["Se", "18h", 0.166, 0.834, 0.0903]]}}, "notes_on_the_results": {"notes": ["Through its 6 Se, Na1 shares edges with 6 Na and 6 Ho, and corners with 6 Y. Through its 6 Se, Na2 shares edges with 6 Na, 4 Ho and 2 Y, and corners with 6 Ho. Through its 6 Se, Ho shares edges with 6 Na, 4 Ho and 2 Y, and corners with 6 Na. Through its 6 Se, Y shares edges with 6 Na and 6 Ho, and corners with 6 Na.", "No moments survive from a start with parallel spins.", "Whether the band gap is direct is left open, since the calculated cell is nearly 4 copies of a smaller one, whose bands it folds together."], "on_the_method": {"known_error": "On compounds with a large volume per atom in our tests, it missed measured formation enthalpies by 0.06 eV per atom and volumes by 1.7% on average. Its competing phases and elements may have used any of our builds. Put on one zero, their energies agreed within 0.13 meV per atom in nine of ten, but about one magnetic run in fifty ended in another state."}}, "run_times": {"relaxation_and_ground_state": ["The learned potential PET-OMat, first guess at the structure, which DFT may not use (16 atoms): 7 s on 4 vCPUs (Intel Xeon).", "Our DFT code, r²SCAN+rVV10 single point, 2 runs (16 atoms): 19 s (3×3×3 k-mesh, spin-polarised) and 35 s (100 k-points) on 4 vCPUs (Intel Xeon).", "Our DFT code, r²SCAN+rVV10 relaxation (16 atoms, 3×3×3 k-mesh, 5 steps): 13 s on 16 vCPUs (Intel Xeon).", "Our DFT code, r²SCAN+rVV10 single point with band energies (16 atoms, 3×3×3 k-mesh, bands at 35 k-points): 11 s on 16 vCPUs (Intel Xeon).", "Our DFT code, r²SCAN+rVV10 single point with band energies (16 atoms, 3×3×3 k-mesh, bands at 3 k-points): 16 s on 4 vCPUs (Intel Xeon).", "Together these used 12 vCPU-minutes."]}}